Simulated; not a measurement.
{"fragment": "CH2OH", "formula": "CH3O", "face": "Ni(111)", "about": "Part of a network of reactions for the thermal atomic layer deposition of Ni on itself. The slab was cut from the crystal at rev-vdW-DF2's lattice (a = 3.497 Å), and is 6.1 Å thick, with its lowest 50% of atoms held. It's a magnet in rev-vdW-DF2, with up to 0.7 μB on an atom, and the learned potentials that proposed its structures take no spin. In rev-vdW-DF2's tests of this slab with Cl, CO and an adatom, a finer k-mesh than the energies' moved an energy of adsorption by up to 0.01 eV (0.8%), a wider cell (where the site was the same) by 0.007 eV (0.4%), and more held layers by 0.01 eV (0.6%), where the percentages are of those energies' mean size. r²SCAN+rVV10 makes the clean slab a stronger magnet than rev-vdW-DF2 does (0.81 μB an atom against 0.65), and can stand apart on it: counted from CH₄ and H₂, it puts a C atom 0.48 eV higher, against at most 0.13 on the pure metals without spin.", "method": "Plane-wave PAW DFT. rev-vdW-DF2 made the structures and vibrations, from starts that learned potentials proposed, and r²SCAN+rVV10, optB88-vdW and RPBE are single points on those structures. optB88-vdW is close kin to rev-vdW-DF2, so their agreement shows little, and RPBE has no dispersion, so it binds large fragments too weakly. A star marks what is adsorbed. Each fragment is alone in its cell on a clean face, where a film that grows is crowded and rough. Energies are electronic, with no zero-point energy unless they say so. The slab is Ni64, with its lowest 32 atoms held, in a cell of 0.85 nm² by 22.5 Å, with a dipole correction. Its k-mesh is 2×2 shifted for structures and 3×3 shifted for energies, which are extrapolated from a Gaussian smearing of 0.2 eV. Each energy had a search for lower electronic states. rev-vdW-DF2's also tested for a magnet, and the other methods have spin only where it found one. Free molecules and solids were relaxed in rev-vdW-DF2 too, in cells and meshes of their own, and each method has one cutoff for them and the slab. Atoms count as bonded within 1.22 times the sum of their covalent radii plus 0.1 Å, and hollows of different stacking aren't told apart. Wavenumbers are with the slab held still, so by the reduced mass the stretch of a bond to one of its atoms is too low, by up to about half where that atom is much the lighter.", "search": "The learned potential PET-MAD relaxed 40 starts, which were made by docking it at random sites. It then tried 16 changes to the lowest. Another learned potential relaxed 96 more starts. DFT relaxed 4 of the proposed structures.", "known_errors": ["Against 9 binding energies of H, O and small molecules on Ru, Rh and Ir, derived from measurements, the mean absolute error was 0.33 eV (29% of the mean size) in rev-vdW-DF2, 0.49 (43%) in r²SCAN+rVV10, 0.33 (29%) in optB88-vdW and 0.29 (25%) in RPBE. In rev-vdW-DF2, all of them were too strong. RPBE's error is mostly that of NH₃ and two alkanes, which it binds too weakly or not at all. In rev-vdW-DF2, 7 differences between them of over 0.2 eV (0.61 on average) were 25% off, and 100% had the right sign. So rev-vdW-DF2 missed our pass mark (0.2 eV and 25%, with differences under 50% off and 85% right in sign). Trends between faces are barely tested. No measured case had a halogen, a precursor or a large ligand, or was on Mo or a compound.", "A random 75 early fragments were searched again, about three times as hard and from another seed. In rev-vdW-DF2 that found a state over 0.1 eV lower (3% of a mean formation energy) in 6 of them, by at most 0.8 eV. The larger ones among them had had about 50 to 65 starts on PET-MAD, where later ones have 112."], "formation_energy_eV": {"reaction": "CH4(g) + H2O(g) → CH2OH* + 1.5 H2(g)", "rev-vdW-DF2": 1.19, "r²SCAN+rVV10": 1.15, "optB88-vdW": 1.2, "RPBE": 2.09, "range": "0.94 eV, 67% of their mean size (0.05 eV without RPBE)", "signs": "agree"}, "in_rev-vdW-DF2": {"bonded": "C to 2 Ni; O to 1 Ni", "bonds_to_the_slab_Å": {"C1–Ni(s)": [2.01, 2.12], "O4–Ni(s)": [2.09]}, "own_bonds_Å": {"C1–H2": 1.12, "C1–H3": 1.1, "C1–O4": 1.46, "O4–H5": 0.98}, "bader_charge_e": -0.22, "bader_charges_e": {"C1": 0.12, "H2": 0.04, "H3": 0.07, "O4": -1.01, "H5": 0.56}, "work_function_eV": {"clean": 5.33, "with_it": 4.68}, "d_band_centre_of_the_bonded_atoms_when_clean_eV": -1.46, "moment_of_the_cell_μB": {"clean": 41.45, "with_it": 40.82}, "largest_move_of_a_slab_atom_Å": 0.1, "wavenumbers_cm-1": "124 144 219 260 369 399 536 829 1035 1141 1249 1325 2694 2926 3527", "poses_and_their_eV_above_it_on_the_structures_mesh": [["C to 2 Ni; O to 1 Ni", 0.0], ["C to 2 Ni; O to 1 Ni", 0.02], ["C to 1 Ni; O to 1 Ni", 0.03]], "structure_Å": "C1 0.00 0.00 1.72; H2 0.83 0.71 1.99; H3 0.15 -0.89 2.35; O4 -1.23 0.70 2.09; H5 -1.91 0.03 2.32; Ni(s) 0.94 0.96 0.07; Ni(s) -0.29 -1.14 0.09; Ni(s) -1.60 1.01 0.06"}, "run_times": ["a search for a fragment's poses with the learned potential PET-MAD (69 atoms): 160 s on 16 vCPUs (Intel Xeon).", "relaxations with a learned potential, and not DFT (69 atoms): 9 s on one shared H100.", "rev-vdW-DF2 relaxation of a slab, 5 runs (64 to 69 atoms): 78 to 835 s each on 16 vCPUs (AMD EPYC, Intel Xeon).", "rev-vdW-DF2 single point on a slab, with a search for lower electronic states, 4 runs (64 to 69 atoms): 145 to 279 s each on 16 vCPUs (AMD EPYC, Intel Xeon).", "r²SCAN+rVV10 single point on a slab, with a search for lower electronic states, 2 runs (64 to 69 atoms): 523 to 550 s each on 16 vCPUs (AMD EPYC, Intel Xeon).", "optB88-vdW single point on a slab, with a search for lower electronic states, 2 runs (64 to 69 atoms): 142 to 158 s each on 16 vCPUs (AMD EPYC).", "RPBE single point on a slab, with a search for lower electronic states, 2 runs (64 to 69 atoms): 316 to 410 s each on 16 vCPUs (Intel Xeon).", "rev-vdW-DF2 force constants of an adsorbate by finite differences in the DFT code (69 atoms): 641 s on 16 vCPUs (AMD EPYC)."]}